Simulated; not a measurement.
{"formula": "V2OF5", "space_group": "C2", "property": "effective masses", "method": {"name": "r²SCAN+U without spin–orbit coupling or phonons, as the bare bands' conductivity masses, averaged over each edge's carriers at 300 K", "program": "The DFT code and BoltzTraP2 26.3.1"}, "notes": ["A carrier's mass is the harmonic mean over directions.", "The distance to the next band is the least at one k-point, among the states within 0.1 eV of the edge.", "A density-of-states mass is that of one band with both spins which would hold as many carriers.", "The moments are held in their order, which a real crystal may have lost at 300 K. Another order, even of nearly the same energy, can halve or double a heavy mass.", "These masses can depend strongly on the U, and with the same U two codes differed by a quarter in one of our tests. Real carriers in such a crystal may hop as small polarons, which are left out.", "Coordinates of k are in the reciprocal axes of the conventional cell.", "The remaining notes are on the crystal's structure and ground state.", "In our tests on five chlorides and bromides, the gap in r²SCAN with a U was up to 1.5 eV too narrow. We have tested no fluoride, whose gap may be several eV too narrow.", "r²SCAN+U can choose the wrong magnetic order, or give one to a crystal that really has none."], "caution": "Some of these results are doubtful; see the notes after them.", "values": {"electron_mass_mₑ": 16, "electron_masses_by_direction_mₑ": {"at 7° from the normal to the bc plane": 12, "at 7° from c": 19, "along b": 20}, "electron_density_of_states_mass_mₑ": 6.6, "effective_density_of_conduction_states_at_300_K_per_cm3": 4.2e+20, "conduction_bottom_at": "zone-boundary point k = (1, 0, −0.5)", "distance_to_the_next_conduction_band_of_its_spin_eV": 0.08, "distance_to_the_conduction_bottom_of_the_other_spin_eV": 1.08, "hole_mass_mₑ": 11, "hole_masses_by_direction_mₑ": {"at 9° from [101]": 8.1, "along b": 8.7, "at 6° from [10−1]": 34}, "hole_density_of_states_mass_mₑ": 11, "effective_density_of_valence_states_at_300_K_per_cm3": 8.7e+20, "valence_top_at": "near k = (0.55, 0.32, −0.56)", "distance_to_the_next_valence_band_of_its_spin_eV": 0.0, "distance_to_the_valence_top_of_the_other_spin_eV": 2.79}, "structure": {"cell": {"a": 8.891, "b": 5.13, "c": 9.35, "beta": 108.95}, "sites": [["V", "4c", 0.1112, 0, 0.3672], ["V", "4c", 0.1231, 0.5261, 0.871], ["O", "4c", 0.0324, 0.821, 0.7441], ["F", "2a", 0, 0.6165, 0], ["F", "2b", 0, 0.1281, 0.5], ["F", "4c", 0.0532, 0.3207, 0.2491], ["F", "4c", 0.2003, 0.2088, -0.0014], ["F", "4c", 0.2089, 0.7309, 0.5097], ["F", "4c", 0.2418, 0.4189, 0.7443]], "relaxed_in": "r²SCAN+U (U = 1 eV on V)", "starting_structure": "a calculated one from the Alexandria database"}, "ground_state": {"method": "r²SCAN+U", "program": "dft", "energy_above_hull_meV_per_atom": 0, "magnetic_order": "ferromagnetic", "kind_of_order_is_decided_in_this_method": false}, "notes_on_the_results": {"notes": ["The gap of these bands, 1.34 eV, is well under HSE06's, 2.76, but HSE06 can overstate the gaps of such compounds, so either may be the nearer.", "The remaining notes are on the crystal's structure and ground state.", "The magnetic order is undecided, since the lowest states are too close to rank with confidence."], "on_the_method": {"known_error": "We have no test on magnets or on bands as narrow as its electrons' and holes', whose masses depend strongly on the functional and the U, and whose real carriers often hop as small polarons."}}, "run_times": {"this_property": ["r²SCAN+U single point with band energies, 6 runs (16 atoms, 192 k-points, spin-polarised): from 19 s (bands at 78 k-points) to 1.9 min (bands at 320 k-points) on 16 vCPUs, summing to 6.5 min.", "BoltzTraP2, band interpolation and Boltzmann transport (16 atoms, 9 bands, 430 irreducible k-points): 11 s on 4 vCPUs (AMD EPYC).", "Together these used 1.8 vCPU-hours."]}}